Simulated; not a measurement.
{"formula": "Co3In4", "space_group": "R-3m", "property": "magnetic ordering temperature, exchange couplings and magnons", "method": {"name": "r²SCAN linear response, with a classical Monte Carlo", "program": "The DFT code and UppASD 6.0.2"}, "notes": ["The spins are turned slightly, with all the electrons free to relax, and the energy is mapped on E = −Σ J e·e over pairs of unit vectors, so a positive J favours parallel spins.", "The model leaves out anisotropy, which can hold a collinear order against a small gain.", "The Curie–Weiss temperature is much rougher than an ordering temperature, and can have the wrong sign where couplings compete.", "A coupling's neighbours are the number of such pairs that an atom of its first site has, on average.", "An element's sites are numbered as they come in the structure.", "The remaining notes are on the crystal's structure and ground state.", "r²SCAN puts the magnetic metals Cr, Fe and Co too low in energy beside many of their compounds, so one that has been made can seem unstable, most of all where that element is among its competing phases.", "r²SCAN can give a metal moments that are too large, or that the real one lacks, and can choose the wrong order."], "caution": "Some of these results are doubtful; see the notes after them.", "values": {"neel_temperature_K": null, "mean_field_temperature_K": null, "curie_weiss_temperature_K": 189, "model_keeps_the_order": false, "magnon_bandwidth_meV": null, "mean_spins_with_what_they_induce_μB": {"Co1": 0.7, "Co2": 1.31}, "chief_couplings": [{"pair": "Co1–Co2", "distance_Å": 3.07, "neighbours": 4, "spins": "opposed", "J_meV": 10.6}, {"pair": "Co1–Co2", "distance_Å": 3.07, "neighbours": 2, "spins": "parallel", "J_meV": 7.2}, {"pair": "Co1–Co2", "distance_Å": 5.37, "neighbours": 2, "spins": "parallel", "J_meV": 2.2}, {"pair": "Co1–Co2", "distance_Å": 5.37, "neighbours": 4, "spins": "parallel", "J_meV": 1.5}, {"pair": "Co1–Co2", "distance_Å": 5.4, "neighbours": 2, "spins": "parallel", "J_meV": 4.3}, {"pair": "Co2–Co2", "distance_Å": 4.28, "neighbours": 2, "spins": "opposed", "J_meV": -8.6}, {"pair": "Co2–Co2", "distance_Å": 4.28, "neighbours": 1, "spins": "parallel", "J_meV": -6.3}, {"pair": "Co2–Co2", "distance_Å": 6.14, "neighbours": 2, "spins": "parallel", "J_meV": 9.3}, {"pair": "Co2–Co2", "distance_Å": 6.14, "neighbours": 1, "spins": "parallel", "J_meV": 5.1}, {"pair": "Co2–Co2", "distance_Å": 6.28, "neighbours": 2, "spins": "parallel", "J_meV": 9.0}, {"pair": "Co2–Co2", "distance_Å": 6.28, "neighbours": 1, "spins": "parallel", "J_meV": 5.8}, {"pair": "Co1–Co1", "distance_Å": 4.41, "neighbours": 6, "spins": "67% opposed", "J_meV": -3.6}]}, "structure": {"cell": {"a": 4.408, "c": 21.361}, "sites": [["Co", "3a", 0, 0, 0], ["Co", "6c", 0, 0, 0.2528], ["In", "6c", 0, 0, 0.1274], ["In", "6c", 0, 0, 0.3774]], "relaxed_in": "r²SCAN", "starting_structure": "a guess, made by putting other elements into a known structure and scaling its cell"}, "ground_state": {"method": "r²SCAN", "program": "dft", "energy_above_hull_meV_per_atom": 146, "magnetic_order": "antiferromagnetic"}, "notes_on_the_results": {"notes": ["With all its spins parallel, the crystal lies 15 meV per spin above this order in r²SCAN, which is far more than in the model. So its spins don't follow the model, and none of these values can be relied on.", "In this calculation it is a metal.", "All of one atom's couplings add up to: Co1 +0.22, Co2 +71.7 meV. In such a sum each counts as positive where it favours this order. The model fades them out between 12 and 24 Å, and each sum is of the faded ones, though the chief couplings are given whole. Couplings that aren't listed change these sums markedly. Pairs that the crystal's symmetry relates have different couplings in this order, which no Heisenberg model on a rigid lattice would give. One cause may be that the order strains the cell, so that the pairs' lengths differ from those listed by up to 0.07 Å. The couplings are therefore averaged, and then add up to: Co1 +17.2, Co2 +64.2 meV. In the model, parallel spins lie 3.2 meV per spin below this order, with the structure held.", "Cooled in UppASD, the model ends in a spiral or canted state, 3.6 meV per spin below this order. That gain is 12.9% of the cooled state's energy. In that state the Co1–Co2 pairs at 3.07 Å that are opposed in this order have a mean cosine of +0.76, and the Co2–Co2 pairs at 4.28 Å that are opposed in this order have a mean cosine of +0.38. That is for the averaged couplings. With those that were calculated, a small turn lowers this order's energy markedly, so a canted state or another order may lie lower.", "In a classical Monte Carlo (UppASD) the cooled state orders at 155 K, against 236 K in mean field. Since that state isn't the collinear order that was calculated, neither of its temperatures is given as a value. Couplings from small turns may not hold so far from the calculated order, so they suggest only that turning some spins would lower it. Pairs with the small moments of Co1 carry 48% of the couplings. Such moments change their size as they turn, which the model leaves out, so the temperatures are rough.", "The response is on a k-mesh of 440 points, with a smearing of 0.1 eV.", "A metal's distant couplings converge slowly. In our test on 142 metals of up to 16 atoms, by the force theorem, a k-mesh 1.5 times as fine, with the couplings faded out by 36 Å, changed the mean-field temperature by a median 1%. It changed those stiffnesses and magnon speeds that we would give as values by a median 3%, and one in ten by over 14%, and it reversed the order's stability against small turns in 9 of the metals.", "The remaining notes are on the crystal's structure and ground state.", "In its magnetic order, a distortion strains the crystal by up to 0.6% and shifts atoms by up to 0.02 Å, which is averaged out in the structure that is given."]}, "run_times": {"this_property": ["r²SCAN single point (14 atoms, 54 k-points, spin-polarised, light settings): 14 s on 4 vCPUs (AMD EPYC).", "r²SCAN single point with exchange couplings (14 atoms, 440 k-points, spin-polarised): 11 min on 16 vCPUs (Intel Xeon).", "UppASD, classical Heisenberg Monte Carlo temperature scan with the model's ground state (6 spins and 4,332 couplings per cell, supercells of some thousands of spins): 9.7 min on 4 vCPUs (Intel Xeon).", "Together these used 3.5 vCPU-hours."]}}